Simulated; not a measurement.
{"formula": "FrRa2Nb3O10", "space_group": "P4/mmm", "property": "electric field gradients and quadrupole couplings", "method": {"name": "r²SCAN", "program": "dft", "known_error": "In our tests on 74 crystals, 83 quadrupole couplings of various elements lay typically 10% from the measured ones, and within 25% four times in five, though small ones can be far off."}, "notes": ["The gradients are for atoms at rest. Vzz is the tensor's principal value of largest size. A coupling is the size of eQVzz/h, for the isotope's tabulated quadrupole moment Q (Stone, IAEA, INDC(NDS)-0833, 2021). A site's number counts its element's sites in the structure's order.", "We haven't compared a gradient at Fr and Ra with measurement, so the known error doesn't cover it.", "The values leave out spin–orbit coupling.", "The remaining notes are on the crystal's structure and ground state.", "Nearly all the compounds of Fr and Ra from which the hull is built are copies of like elements' compounds, so a missing competing phase is likelier than usual.", "The gap in r²SCAN is typically 20 to 30% too narrow, by our tests.", "With spin–orbit coupling a gap in r²SCAN is usually too narrow, so it needn't be nearer the real one than the gap without."], "structure": {"cell": {"a": 3.99, "c": 16.306}, "sites": [["Fr", "1a", 0, 0, 0], ["Ra", "2g", 0, 0, 0.3567], ["Nb", "1d", 0.5, 0.5, 0.5], ["Nb", "2h", 0.5, 0.5, 0.2058], ["O", "2e", 0, 0.5, 0.5], ["O", "2h", 0.5, 0.5, 0.0986], ["O", "2h", 0.5, 0.5, 0.3792], ["O", "4i", 0, 0.5, 0.2302]], "relaxed_in": "r²SCAN", "starting_structure": "a guess, made by putting other elements into another crystal's structure, with its cell estimated from like compounds, by learned potentials and a fit to DFT's volumes"}, "values": {"sites": {"Fr": {"Vzz_1e21_V_per_m2": 3.07, "asymmetry": 0.0}, "Ra": {"Vzz_1e21_V_per_m2": 4.57, "asymmetry": 0.0}, "Nb1": {"Vzz_1e21_V_per_m2": -7.9, "asymmetry": 0.0, "Vzz_axis": "along c (towards a neighbouring O)", "isotope": "93Nb", "quadrupole_coupling_size_MHz": 61.1, "highest_NQR_line_MHz": 10.2}, "Nb2": {"Vzz_1e21_V_per_m2": 8.84, "asymmetry": 0.0, "Vzz_axis": "along c (towards a neighbouring O)", "isotope": "93Nb", "quadrupole_coupling_size_MHz": 68.4, "highest_NQR_line_MHz": 11.4}, "O1": {"Vzz_1e21_V_per_m2": -1.62, "asymmetry": 0.6, "isotope": "17O", "quadrupole_coupling_size_MHz": 1.01, "highest_NQR_line_MHz": 0.284}, "O2": {"Vzz_1e21_V_per_m2": -1.59, "asymmetry": 0.0, "isotope": "17O", "quadrupole_coupling_size_MHz": 0.984, "highest_NQR_line_MHz": 0.295}, "O3": {"Vzz_1e21_V_per_m2": 0.57, "asymmetry": 0.0, "isotope": "17O", "quadrupole_coupling_size_MHz": 0.356, "highest_NQR_line_MHz": 0.107}, "O4": {"Vzz_1e21_V_per_m2": 3.92, "asymmetry": 0.12, "isotope": "17O", "quadrupole_coupling_size_MHz": 2.43, "highest_NQR_line_MHz": 0.725}}}, "ground_state": {"method": "r²SCAN", "program": "dft", "energy_above_hull_meV_per_atom": 7, "magnetic_order": "none"}, "notes_on_the_results": {"notes": ["By Löwdin's projections, Nb1's d orbitals hold 3.07 electrons, and dxy + dx²−y² − (dxz + dyz)/2 − dz² is −0.11, with z along the axis of Vzz; Nb2's d orbitals hold 3.07 electrons, and dxy + dx²−y² − (dxz + dyz)/2 − dz² is −0.19, with z along the axis of Vzz. These counts move charge from anions to cations, so they compare only between sites with like neighbours, and to about 0.03 electron. A positive imbalance makes Vzz more positive, but uneven p orbitals, which aren't counted, often outweigh it."]}, "run_times": {"this_property": ["r²SCAN single point with electric field gradients (16 atoms, 196 k-points): 27 s on 4 vCPUs (Intel Xeon).", "r²SCAN single point (16 atoms, 196 k-points): 38 s on 4 vCPUs (Intel Xeon).", "Together these used 4.3 vCPU-minutes."]}}